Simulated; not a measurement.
{"formula": "Zr3Cu2Zn3", "space_group": "P-62m", "property": "electric field gradients and quadrupole couplings", "method": {"name": "r²SCAN", "program": "dft", "known_error": "In our tests on 74 crystals, 83 quadrupole couplings of various elements lay typically 10% from the measured ones, and within 25% four times in five, though small ones can be far off."}, "notes": ["The gradients are for atoms at rest. Vzz is the tensor's principal value of largest size. A coupling is the size of eQVzz/h, for the isotope's tabulated quadrupole moment Q (Stone, IAEA, INDC(NDS)-0833, 2021)."], "caution": "Some of these results are doubtful; see the notes after them.", "values": {"sites": {"Zr": {"Vzz_1e21_V_per_m2": 8.04, "asymmetry": 0.34, "isotope": "91Zr", "quadrupole_coupling_size_MHz": 34.2, "highest_NQR_line_MHz": 10.1}, "Cu": {"Vzz_1e21_V_per_m2": 0.83, "asymmetry": 0.0, "Vzz_axis": "along c", "isotope": "63Cu", "quadrupole_coupling_size_MHz": 4.43, "highest_NQR_line_MHz": 2.22}, "Zn": {"Vzz_1e21_V_per_m2": -4.19, "asymmetry": 0.62, "isotope": "67Zn", "quadrupole_coupling_size_MHz": 12.4, "highest_NQR_line_MHz": 3.48}}}, "structure": {"cell": {"a": 6.636, "c": 3.606}, "sites": [["Zr", "3f", 0.3964, 0, 0], ["Cu", "2d", "1/3", "2/3", 0.5], ["Zn", "3g", 0.7641, 0, 0.5]], "relaxed_in": "r²SCAN", "starting_structure": "a calculated one from the Alexandria database"}, "ground_state": {"method": "r²SCAN", "program": "dft", "energy_above_hull_meV_per_atom": 102, "magnetic_order": "none"}, "notes_on_the_results": {"notes": ["By Löwdin's projections, Cu's d orbitals hold 9.63 electrons, and dxy + dx²−y² − (dxz + dyz)/2 − dz² is +0.01, with z along the axis of Vzz. These counts move charge from anions to cations, so they compare only between sites with like neighbours, and to about 0.03 electron. A positive imbalance makes Vzz more positive, but uneven p orbitals, which aren't counted, often outweigh it.", "At Zr and Zn, a coarser mesh of k-points may change the gradient by up to a quarter, or by 0.04 × 10²¹ V/m² where it is small."]}, "run_times": {"this_property": ["r²SCAN single point with electric field gradients (8 atoms, 3,381 k-points): 12 s on 16 vCPUs (AMD EPYC).", "r²SCAN single point with electric field gradients (8 atoms, 1,800 k-points): 65 s on 4 vCPUs (Intel Xeon).", "r²SCAN single point (8 atoms, 896 k-points): 52 s on 4 vCPUs (Intel Xeon).", "Together these used 11 vCPU-minutes."]}}